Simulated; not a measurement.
{"material": "amorphous SiO₂/largely crystalline HfO₂ with an oxide layer of 75% Ba and 25% Eu", "family": "dipole layers between amorphous silica and largely crystalline hafnia", "design": {"dopant": "Eu", "codopant": "Ba", "share": 75}, "added_cations_1e14_per_cm2": {"Ba": 5.44, "Eu": 1.81}, "method": "Learned potentials made this structure. NEP89 quenched the two films, and PET-MAD relaxed them, and then, with every mass set to 25 u, melted the middle of the stack at 5000 K, held it at 3200 K for 4.5 ps, cooled it to 1400 K in 9 ps and then to 100 K, and relaxed it. r²SCAN in VASP at 420 eV (PAW, Γ point, dipole correction) then relaxed it for up to 12 steps, towards 0.12 eV/Å. Atoms tagged 0 stayed where the potentials put them, and those tagged 2 moved as one body. A threshold shift is the vacuum step of a blank, which is the same stack with a layer of HfO₂, less this stack's. The learned potential is poor for open 4f shells, so it melted Y in place of Eu, and only the DFT relaxation tells the two apart. There Eu is trivalent, with its 4f electrons held in the core, so their levels are left out of the gap. Our DFT code has no PAW file of Eu, Gd or Yb with 4f in the core, so VASP calculated these cells. The undoped ones are our DFT code's.", "check_against_measurements": "This method missed its check: for six elements, differences between mean shifts were 0.32 V off, where 0.25 was allowed and predicting no change gives 0.44. That supports a large change's direction, and not its size. The other quantities are unchecked. No measured shift was compared for Ba. No measured shift was compared for Eu.", "limits": "There is no silicon channel, gate metal or fixed charge, and the layer was put at the interface by hand. The potentials have no explicit long-range electrostatics. PET-MAD's energies favour large dipoles more than r²SCAN's do, so it probably exaggerates differences between layers. The slab's free faces can set its gap. The melt's height is fixed by an assumed volume for each oxide, which the added thickness mostly repeats.", "note": "This is one small glass. Its step scatters from glass to glass by 0.6 to 1.2 V, depending on the layer, so only the mean of many is a prediction. A state's shares are of its weight inside VASP's PAW spheres, and another division would give other shares.", "zero_of_the_shifts": "The blank only adds HfO₂ to HfO₂, which should shift nothing, yet its vacuum step lies 0.26 ± 0.05 V from that of the stack with no layer, for an unknown cause. So the zero of these shifts is unsure by about that much, and those from the blank were mostly more negative than the measured ones.", "threshold_shift_of_all_cells_V": {"mean": -1.198, "standard_error": 0.086, "cells": 127, "mean_from_the_stack_with_no_layer": -0.934}, "r2SCAN": {"vacuum_step_hafnia_less_silica_eV": 0.573, "slab_gap_eV": 3.223, "highest_filled_state_shares": {"O": 0.89, "Si": 0.0, "Hf": 0.09, "Ba": 0.0, "Eu": 0.02}, "lowest_empty_state_shares": {"O": 0.47, "Si": 0.52, "Hf": 0.0, "Ba": 0.0, "Eu": 0.0}, "threshold_shift_V": -1.539, "largest_force_left_eV_per_angstrom": 0.196, "dopants": {"Ba": {"effective_coordination_number": 4.12, "oxygen_bond_angstrom": 2.631, "share_of_its_oxygens_on_Si": 0.7, "share_of_its_oxygens_on_Hf": 0.35}, "Eu": {"effective_coordination_number": 5.72, "oxygen_bond_angstrom": 2.357, "share_of_its_oxygens_on_Si": 0.46, "share_of_its_oxygens_on_Hf": 0.54}}, "Si_O_Si_bridges": 42, "oxygens_on_one_Si": 12, "O_O_bonds": 0}, "HSE06_on_that_structure": {"slab_gap_eV": 4.151}, "structure_from_the_learned_potentials": {"cell_angstrom": [10.5, 10.5, 30.0], "elements": "O Si Si Si O O O Si O O O O O O O Si O O Si Si O O Si O O Si O O Si O Si O Si O Si O O O Si O O O O O Si Si O O O Si O O O O Si O O Si O O O O O Si O Si O Si Si Si O O O O Hf O O O Hf Hf O Hf O Hf Hf O O Hf O O O O Hf O O O O Hf Hf O O O Hf O O Hf O O O O Hf O Hf Hf O O Hf Hf Hf O O O O O O O O O Hf O O Hf Hf Hf Hf O O O O Hf O O O O Ba O O Ba Ba O Eu O Ba O Eu O Ba O Ba O O", "tags": "00010101100101010011101101110001011110000001000010010101011110101100010112121211111222221212111212222222112122211212121121221211112122121122211111111111111111111", "positions_angstrom": [[7.743, 0.365, 5.778], [9.655, 6.299, 8.397], [7.18, 1.645, 6.653], [9.914, 7.197, 11.195], [1.966, 5.513, 5.98], [2.757, 4.079, 9.874], [10.245, 7.582, 7.612], [1.964, 8.919, 10.438], [3.467, 9.979, 14.965], [6.762, 8.245, 5.584], [7.498, 1.3, 8.231], [1.35, 10.247, 11.112], [8.402, 5.485, 7.747], [6.039, 8.129, 11.511], [0.429, 5.288, 8.319], [9.164, 2.102, 12.206], [3.124, 0.401, 7.005], [3.268, 7.054, 7.743], [8.593, 10.295, 14.143], [3.093, 3.355, 11.304], [8.807, 8.307, 11.593], [9.973, 4.476, 6.027], [4.62, 7.361, 11.295], [4.45, 6.386, 12.566], [5.882, 6.712, 7.571], [3.882, 5.136, 13.547], [0.817, 7.794, 10.635], [7.268, 10.061, 10.326], [1.796, 0.036, 7.875], [5.55, 1.588, 6.454], [4.544, 6.226, 8.329], [9.652, 5.034, 14.724], [3.195, 3.532, 8.421], [9.192, 6.465, 9.923], [9.423, 4.994, 13.141], [9.902, 3.52, 12.572], [7.907, 5.33, 12.716], [1.057, 1.199, 8.769], [6.973, 10.341, 8.78], [4.412, 6.795, 5.445], [4.245, 4.676, 7.947], [9.366, 8.758, 5.593], [4.045, 2.17, 8.53], [4.618, 2.888, 11.382], [7.913, 9.271, 6.173], [8.308, 4.665, 6.349], [7.144, 5.593, 5.546], [2.264, 9.379, 8.92], [9.948, 1.574, 10.85], [2.872, 6.86, 6.165], [5.365, 10.351, 8.422], [4.77, 6.453, 9.926], [7.734, 9.245, 7.822], [3.207, 5.723, 14.879], [6.051, 6.814, 5.96], [2.009, 2.14, 11.267], [7.751, 3.126, 6.323], [7.377, 9.06, 11.612], [9.425, 1.022, 13.411], [9.577, 9.095, 14.576], [5.085, 4.208, 14.102], [1.903, 3.441, 7.409], [10.338, 6.206, 12.393], [0.908, 4.65, 6.886], [2.806, 4.353, 12.565], [2.685, 0.584, 15.891], [0.64, 10.018, 6.904], [0.274, 8.526, 6.412], [4.538, 0.976, 7.572], [0.966, 1.209, 10.462], [1.712, 7.989, 5.775], [7.602, 2.288, 11.956], [8.292, 5.434, 19.266], [2.128, 5.848, 22.734], [10.042, 2.217, 20.284], [10.101, 2.353, 22.528], [5.946, 6.133, 18.71], [2.128, 9.348, 22.737], [4.429, 2.543, 20.37], [4.744, 5.712, 20.376], [3.38, 4.247, 20.993], [9.839, 5.969, 20.384], [0.591, 5.893, 18.869], [3.594, 9.347, 24.134], [6.258, 0.604, 23.033], [7.374, 2.355, 22.735], [4.846, 5.853, 22.55], [6.258, 7.602, 23.033], [2.635, 2.465, 19.389], [4.889, 0.601, 24.507], [3.139, 8.97, 19.372], [7.704, 4.104, 24.551], [9.862, 9.468, 20.412], [8.697, 7.755, 20.388], [0.629, 9.487, 18.83], [7.371, 9.354, 22.738], [1.057, 0.406, 15.931], [3.594, 2.347, 24.135], [8.851, 2.352, 24.115], [10.143, 7.602, 24.482], [7.703, 0.605, 24.55], [10.099, 5.851, 22.528], [3.593, 5.847, 24.132], [4.846, 9.353, 22.551], [1.04, 7.901, 16.892], [2.124, 0.526, 19.135], [2.446, 7.597, 24.551], [0.816, 0.564, 20.904], [2.446, 4.097, 24.55], [4.889, 7.599, 24.508], [1.014, 0.597, 23.015], [5.723, 7.58, 20.874], [1.664, 7.674, 18.78], [1.014, 4.097, 23.013], [0.444, 4.083, 20.694], [2.446, 0.597, 24.555], [6.725, 4.045, 18.692], [8.851, 5.851, 24.115], [2.163, 4.448, 19.225], [2.129, 4.229, 17.273], [10.144, 4.099, 24.483], [0.714, 7.668, 20.785], [10.141, 0.602, 24.483], [4.889, 4.101, 24.509], [7.838, 7.828, 17.075], [4.847, 2.354, 22.552], [6.088, 0.522, 20.978], [6.094, 9.399, 18.926], [4.751, 9.435, 20.456], [6.413, 4.056, 16.765], [2.129, 2.346, 22.737], [7.282, 7.584, 18.925], [1.013, 7.598, 23.013], [8.85, 9.352, 24.115], [7.334, 0.77, 19.445], [7.373, 5.853, 22.736], [3.092, 6.32, 19.374], [8.314, 2.629, 19.222], [7.704, 7.602, 24.549], [6.258, 4.103, 23.034], [10.099, 9.352, 22.528], [3.234, 0.369, 17.434], [8.771, 0.659, 20.871], [5.846, 2.027, 18.836], [5.617, 9.792, 16.459], [8.62, 9.872, 18.681], [3.247, 2.093, 15.469], [0.28, 2.985, 16.078], [7.271, 5.899, 15.26], [7.364, 9.855, 13.029], [9.866, 9.395, 16.819], [0.385, 1.726, 18.596], [1.679, 7.906, 14.495], [3.342, 8.368, 11.139], [4.08, 3.958, 16.399], [6.051, 4.096, 20.83], [5.443, 1.714, 13.442], [3.619, 0.631, 20.573], [6.787, 4.284, 10.736], [4.493, 4.131, 18.759], [7.794, 0.312, 15.445]]}, "structure_after_r2SCAN": {"cell_angstrom": [10.5, 10.5, 30.0], "elements": "O Si Si Si O O O Si O O O O O O O Si O O Si Si O O Si O O Si O O Si O Si O Si O Si O O O Si O O O O O Si Si O O O Si O O O O Si O O Si O O O O O Si O Si O Si Si Si O O O O Hf O O O Hf Hf O Hf O Hf Hf O O Hf O O O O Hf O O O O Hf Hf O O O Hf O O Hf O O O O Hf O Hf Hf O O Hf Hf Hf O O O O O O O O O Hf O O Hf Hf Hf Hf O O O O Hf O O O O Ba O O Ba Ba O Eu O Ba O Eu O Ba O Ba O O", "tags": "00010101100101010011101101110001011110000001000010010101011110101100010112121211111222221212111212222222112122211212121121221211112122121122211111111111111111111", "positions_angstrom": [[7.743, 0.365, 5.778], [9.655, 6.299, 8.397], [7.18, 1.645, 6.653], [9.854, 7.257, 11.185], [1.966, 5.513, 5.98], [2.736, 4.112, 9.846], [10.245, 7.582, 7.612], [1.919, 8.992, 10.452], [3.324, 10.1, 14.85], [6.762, 8.245, 5.584], [7.498, 1.3, 8.231], [1.349, 10.351, 11.101], [8.402, 5.485, 7.747], [5.979, 8.195, 11.436], [0.429, 5.288, 8.319], [8.973, 2.119, 12.082], [3.124, 0.401, 7.005], [3.268, 7.054, 7.743], [8.491, 10.34, 14.044], [2.88, 3.406, 11.319], [8.741, 8.355, 11.588], [9.973, 4.476, 6.027], [4.566, 7.435, 11.259], [4.426, 6.446, 12.505], [5.882, 6.712, 7.571], [3.801, 5.228, 13.47], [0.758, 7.892, 10.659], [7.265, 10.095, 10.315], [1.796, 0.036, 7.875], [5.55, 1.588, 6.454], [4.544, 6.226, 8.329], [9.528, 5.064, 14.628], [3.195, 3.532, 8.421], [9.175, 6.532, 9.895], [9.284, 5.038, 13.051], [9.674, 3.563, 12.424], [7.782, 5.459, 12.66], [1.057, 1.199, 8.769], [6.973, 10.341, 8.78], [4.412, 6.795, 5.445], [4.245, 4.676, 7.947], [9.366, 8.758, 5.593], [4.045, 2.17, 8.53], [4.328, 2.753, 11.431], [7.913, 9.271, 6.173], [8.308, 4.665, 6.349], [7.144, 5.593, 5.546], [2.264, 9.379, 8.92], [9.761, 1.537, 10.738], [2.872, 6.86, 6.165], [5.365, 10.351, 8.422], [4.711, 6.508, 9.908], [7.734, 9.245, 7.822], [3.187, 5.864, 14.806], [6.051, 6.814, 5.96], [1.667, 2.344, 11.267], [7.751, 3.126, 6.323], [7.315, 9.103, 11.6], [9.291, 1.058, 13.285], [9.429, 9.095, 14.42], [4.998, 4.239, 13.889], [1.903, 3.441, 7.409], [10.257, 6.212, 12.336], [0.908, 4.65, 6.886], [2.673, 4.516, 12.493], [2.477, 0.692, 15.745], [0.64, 10.018, 6.904], [0.274, 8.526, 6.412], [4.538, 0.976, 7.572], [0.821, 1.261, 10.437], [1.712, 7.989, 5.775], [7.4, 2.263, 11.883], [7.904, 5.65, 19.164], [1.704, 6.063, 22.566], [9.671, 2.412, 20.138], [9.678, 2.568, 22.359], [5.562, 6.285, 18.599], [1.705, 9.564, 22.569], [4.031, 2.738, 20.227], [4.338, 5.903, 20.241], [2.973, 4.444, 20.816], [9.474, 6.175, 20.244], [0.218, 6.084, 18.732], [3.171, 9.562, 23.966], [5.835, 0.819, 22.864], [6.951, 2.57, 22.567], [4.423, 6.068, 22.382], [5.835, 7.817, 22.865], [2.248, 2.649, 19.224], [4.466, 0.816, 24.339], [2.774, 9.154, 19.266], [7.281, 4.319, 24.383], [9.476, 9.68, 20.265], [8.344, 7.96, 20.226], [0.284, 9.671, 18.721], [6.948, 9.569, 22.569], [0.85, 0.497, 15.69], [3.171, 2.562, 23.966], [8.428, 2.567, 23.947], [9.72, 7.818, 24.314], [7.28, 0.82, 24.382], [9.676, 6.066, 22.359], [3.17, 6.062, 23.964], [4.423, 9.568, 22.383], [0.775, 8.062, 16.804], [1.764, 0.712, 18.998], [2.023, 7.812, 24.383], [0.43, 0.779, 20.741], [2.023, 4.312, 24.382], [4.466, 7.814, 24.34], [0.591, 0.812, 22.847], [5.345, 7.784, 20.7], [1.318, 7.854, 18.7], [0.591, 4.312, 22.844], [0.049, 4.275, 20.54], [2.022, 0.812, 24.387], [6.378, 4.232, 18.623], [8.428, 6.066, 23.947], [1.77, 4.632, 19.071], [1.777, 4.349, 17.13], [9.721, 4.314, 24.315], [0.328, 7.861, 20.644], [9.718, 0.817, 24.315], [4.466, 4.316, 24.34], [7.357, 7.999, 16.988], [4.424, 2.569, 22.383], [5.692, 0.738, 20.825], [5.738, 9.598, 18.81], [4.376, 9.654, 20.314], [6.179, 4.201, 16.686], [1.706, 2.561, 22.568], [6.862, 7.741, 18.867], [0.59, 7.813, 22.844], [8.427, 9.567, 23.947], [6.965, 0.979, 19.328], [6.95, 6.068, 22.568], [2.728, 6.488, 19.195], [7.944, 2.838, 19.124], [7.281, 7.817, 24.381], [5.835, 4.318, 22.865], [9.676, 9.567, 22.359], [2.902, 0.519, 17.324], [8.395, 0.864, 20.73], [5.476, 2.236, 18.719], [5.471, 9.849, 16.351], [8.246, 10.086, 18.558], [3.035, 2.196, 15.306], [0.008, 3.02, 15.963], [7.17, 5.99, 15.25], [7.216, 9.897, 13.008], [9.588, 9.638, 16.722], [-0.018, 1.865, 18.426], [1.452, 7.998, 14.48], [3.296, 8.443, 11.145], [3.812, 4.093, 16.34], [5.647, 4.299, 20.698], [5.156, 1.666, 13.474], [3.239, 0.831, 20.415], [6.428, 4.313, 10.977], [4.134, 4.31, 18.644], [7.794, 0.368, 15.407]]}, "run_times": ["melt and quench of 2 cells with the learned potential PET-MAD, 64 runs (161 atoms): 1,944 to 5,264 s each on 4 vCPUs (AMD EPYC, Intel Xeon).", "r²SCAN relaxation in VASP, 128 runs (161 atoms): 1,142 to 6,429 s each on 16 vCPUs (AMD EPYC, Intel Xeon).", "HSE06 single point in VASP, 4 runs (161 atoms): 1,401 to 2,580 s each on 16 vCPUs (AMD EPYC)."]}